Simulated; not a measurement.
{"formula": "V4Al23", "space_group": "P6_3/mmc", "property": "surface energy and work function", "of": {"face": "(1 0 -1 1)", "terminations": ["V, with Al at 0.52 Å beneath it as cut", "Al, with Al at 0.16 Å and 6 Al at 0.27 Å beneath it as cut"]}, "method": {"name": "r²SCAN on a slab", "program": "dft", "known_error": "In our r²SCAN tests, work functions were 0.2 eV too low on average and up to 0.7 (37 faces of 16 crystals), and five elements' mean surface energies within 21% of measurement; compounds' are untested."}, "notes": ["The surface stress is rough: in our test on one face of a metal, it went from 0.8 to 1.9 N/m with the mesh and the thickness.", "The cut breaks 36.1 Al–Al (2.75 to 2.95 Å) and 8.7 V–Al (2.52 to 2.82 Å) bonds per nm², for the two new faces together.", "The slab's two sides differ, so its energy and stress are their means, and any pair of numbers is in the order of the terminations.", "The slab is bare and stoichiometric. A learned potential (PET-OMat) chose its cut and starting positions, from which r²SCAN relaxed it, with its middle held. A reconstruction may have been missed, and no other thickness was tried."], "structure": {"cell": {"a": 7.621, "c": 16.919}, "sites": [["V", "2a", 0, 0, 0], ["V", "6h", 0.2197, 0.4394, 0.25], ["Al", "4f", "1/3", "2/3", 0.1151], ["Al", "6h", 0.874, 0.748, 0.25], ["Al", "12k", 0.1249, 0.2498, 0.1167], ["Al", "12k", 0.2102, 0.4204, 0.5297], ["Al", "12k", 0.459, 0.918, 0.6662]], "relaxed_in": "r²SCAN", "starting_structure": "a calculated one from the Materials Project", "slab": {"atoms": 108, "thickness_A": 12.3, "surface_cell": {"a": 7.62, "b": 18.56, "gamma": 78.1}}}, "values": {"mean_surface_energy_J_per_m2": 1.46, "work_function_eV": [4.28, 4.48], "mean_tensile_surface_stress_averaged_over_directions_N_per_m": 2.1, "outer_atoms_move_out_from_slab_middle_A": [{"V": -0.23}, {"Al": -0.01}]}, "ground_state": {"method": "r²SCAN", "program": "dft", "energy_above_hull_meV_per_atom": 21, "magnetic_order": "none"}, "notes_on_the_results": {"notes": ["Another cut of this face gives 1.51 J/m², as the mean of its two sides."]}, "run_times": {"this_property": ["The learned potential PET-OMat, first guess at the structure, which DFT may not use (54 atoms): 7 s on 4 vCPUs (Intel Xeon).", "The learned potential PET-OMat, screening and relaxations of candidate slabs, 4 runs: from 89 s (at most 112 atoms, 1 face) to 3.2 min (at most 200 atoms, 4 faces) on 16 vCPUs, summing to 9.6 min.", "r²SCAN relaxation in a fixed cell, 5 runs (cell with vacuum): from 53 s (54 atoms, 25 k-points, 4 steps) to 29 min (108 atoms, 10 k-points, 7 steps) on 16 vCPUs, summing to 72 min.", "r²SCAN single point, 9 runs: from 17 s (54 atoms, 256 k-points) to 9.4 min (108 atoms, 24 k-points, cell with vacuum) on 16 vCPUs, summing to 39 min.", "Together these used 32 vCPU-hours.", "These runs were for 5 cuts of its faces together."]}}